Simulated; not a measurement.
{"material": "amorphous Al₆₈Hf₁₉Si₁₃ oxide", "family": "amorphous high-κ oxides", "design": {"base": "Al", "second": "Hf", "second_percent": 19, "third": "Si", "third_percent": 13, "fourth": null, "fourth_percent": 0, "nitrogen": 0}, "nominal_atomic_percent": {"Al": 25.56, "Hf": 7.14, "O": 62.41, "Si": 4.89}, "method": "One cell of this glass, which learned potentials quenched from the melt and DFT then relaxed. One cell's values scatter about the glass's. Springs kept the hot anions from pairing. So fast a quench leaves more disorder than a real glass has, and the composition may really crystallise or unmix. VASP then calculated the cells in r²SCAN+rVV10 at one k-point, without spin. A cell counts as relaxed if no force is over 0.15 eV/Å. A learned potential proposes how the ions follow a strain or a field, and directions in which it slides are pinned. That can leave one cell's modulus a fifth too high. The moduli are Voigt's averages, an upper bound. Neighbours are counted within 1.32 times the cation's usual distance to its three nearest anions, and their means are over the cations. The mean bond length averages each kind of bond's median. The formation energy is from the elements' crystals and molecules, whose runs had their own cutoff and k-meshes, with no correction. The electrons' responses are plain r²SCAN's. The spectrum is of independent electrons on a finer mesh, with the empty bands raised by HSE06's shift. Tauc's line is fitted where α is 30,000 to 200,000 per cm, and no gap is given where it ends well below the cells' lowest transitions. The index is at 633 nm, from ε∞ in a finite field, with that spectrum's dispersion.", "check_against_measurements": {"summary": "Against measurements on dense films and bulk glasses of oxides and oxynitrides, this method's mean error, and its root-mean-square error in a change, were: density 1% low and 5% (45 cases); Young's modulus 18% low and 21% (29 cases); index 1% high and 3% (34 cases); dielectric constant κ 3% low and 37% (76 cases); Tauc gap 13% low and 23% (31 cases, and 1 with no value). Over amorphous materials of all sorts, they were 1% high and 2% for 50 bond lengths, and 1% high and 13% for 53 coordination numbers. No formation energy or thermal conductivity was compared.", "properties": {"density": {"bar": "met", "least_change_taken_as_resolved": "12%"}, "Young's modulus": {"bar": "missed, with an error in a change of 21% (23% among films), against a bar of 11% and 64% for predicting no change", "least_change_taken_as_resolved": "26%"}, "refractive index": {"bar": "missed, with an error in a change of 4.1% among films, against a bar of 3.5% and 19% for predicting no change", "least_change_taken_as_resolved": "7%"}, "dielectric constant κ": {"bar": "missed, with an error in a change of 37% (45% among films), against a bar of 15% and 90% for predicting no change", "least_change_taken_as_resolved": "57%"}, "Tauc gap": {"bar": "missed, with an error in a change of 23%, against a bar of 9% and 39% for predicting no change", "least_change_taken_as_resolved": "26%"}, "mean bond length": {"bar": "missed, with an error in a change of 2.7% among films, against a bar of 2% and 22% for predicting no change", "least_change_taken_as_resolved": "4%"}, "mean coordination number": {"bar": "missed, with an error in a change of 13% (15% among films), against a bar of 10% and 69% for predicting no change", "least_change_taken_as_resolved": "17%"}}}, "atoms_in_the_cell": {"Al": 26, "Hf": 7, "O": 63, "Si": 5}, "density_g_per_cm3": 4.349, "youngs_modulus_gpa": 129.76, "mean_coordination": 4.684, "mean_bond_length_angstrom": 1.85, "formation_energy_ev_per_atom": -3.267, "static_dielectric_constant": 9.287, "refractive_index": 1.728, "tauc_gap_ev": 6.024, "bulk_modulus_gpa": 82.297, "shear_modulus_gpa": 52.441, "electronic_dielectric_constant": 2.934, "hse06_gap_between_levels_at_gamma_ev": 5.581, "failures": [], "structure_from_the_learned_potential": {"cubic_cell_side_angstrom": 10.584, "positions_angstrom": {"Al": [[8.198, 1.43, 0.638], [6.324, 10.109, 1.611], [0.807, 8.972, 7.283], [6.989, 0.386, 8.883], [10.321, 0.185, 9.249], [9.087, 5.983, 2.853], [0.41, 9.017, 1.482], [5.852, 3.392, 1.839], [1.148, 1.136, 6.638], [6.826, 4.016, 4.806], [3.236, 8.277, 5.137], [4.535, 1.118, 0.378], [9.04, 0.199, 3.359], [6.658, 1.701, 6.634], [2.469, 0.711, 3.85], [0.862, 1.943, 1.02], [8.793, 9.712, 6.545], [5.33, 1.461, 4.01], [2.419, 6.003, 3.995], [9.02, 3.33, 2.463], [7.169, 4.543, 10.49], [9.238, 5.483, 5.612], [9.836, 8.041, 9.454], [7.417, 6.727, 6.968], [0.051, 8.234, 4.347], [4.943, 3.018, 9.06]], "Hf": [[3.436, 3.791, 6.151], [0.984, 5.576, 0.754], [5.204, 6.793, 2.576], [2.515, 6.719, 8.108], [2.987, 3.47, 2.575], [6.377, 9.362, 4.995], [1.958, 3.255, 9.102]], "O": [[8.132, 7.884, 9.914], [3.656, 2.013, 4.168], [4.887, 4.737, 2.5], [6.34, 0.801, 0.176], [0.815, 7.709, 8.555], [6.338, 7.792, 3.813], [2.462, 4.251, 4.386], [2.704, 5.63, 6.452], [10.034, 1.471, 6.363], [10.341, 9.458, 10.525], [8.132, 4.46, 9.105], [0.723, 7.34, 1.425], [7.667, 0.358, 7.209], [5.87, 9.629, 8.648], [10.027, 4.752, 1.942], [2.294, 8.286, 6.624], [8.681, 7.37, 1.929], [7.608, 3.204, 1.181], [3.715, 7.765, 1.757], [3.681, 1.929, 9.708], [5.609, 3.798, 10.478], [6.842, 5.979, 0.862], [3.988, 6.805, 4.26], [4.499, 2.244, 1.725], [10.001, 6.128, 9.915], [9.748, 2.054, 1.37], [3.901, 7.89, 8.755], [3.342, 9.651, 3.659], [6.368, 2.778, 3.486], [9.753, 6.641, 4.363], [7.655, 8.322, 6.303], [4.42, 10.176, 1.186], [0.13, 4.003, 8.518], [1.925, 9.866, 1.509], [1.062, 0.002, 7.954], [8.248, 10.23, 4.794], [1.731, 1.723, 2.559], [5.376, 3.621, 5.801], [10.287, 9.497, 3.077], [7.441, 5.497, 5.699], [6.355, 8.39, 1.252], [9.198, 6.054, 7.362], [1.658, 7.576, 4.238], [2.09, 2.533, 7.111], [1.773, 3.465, 0.738], [8.044, 0.165, 1.894], [10.31, 8.954, 5.876], [8.622, 0.864, 9.624], [5.874, 10.525, 3.266], [9.549, 9.353, 8.174], [8.097, 4.602, 3.475], [10.07, 3.992, 5.423], [2.295, 5.409, 2.307], [4.84, 8.668, 6.26], [6.137, 1.994, 8.296], [3.807, 3.995, 8.202], [5.641, 0.77, 5.582], [9.328, 2.014, 3.81], [1.632, 0.317, 5.237], [6.076, 6.953, 7.971], [2.107, 5.361, 9.627], [7.806, 2.789, 5.8], [0.823, 1.544, 9.909]], "Si": [[9.382, 2.541, 5.403], [9.564, 5.097, 8.725], [5.218, 8.345, 7.935], [3.321, 9.285, 2.004], [7.587, 7.461, 0.75]]}}, "structure_relaxed_by_dft": {"cubic_cell_side_angstrom": 10.577, "positions_angstrom": {"Al": [[8.19, 1.424, 0.634], [6.319, 10.1, 1.611], [0.798, 8.956, 7.28], [6.987, 0.394, 8.869], [10.318, 0.185, 9.238], [9.075, 5.978, 2.845], [0.406, 9.016, 1.48], [5.848, 3.385, 1.843], [1.161, 1.127, 6.642], [6.827, 4.014, 4.796], [3.227, 8.279, 5.131], [4.532, 1.115, 0.369], [9.034, 0.203, 3.358], [6.648, 1.712, 6.626], [2.466, 0.715, 3.845], [0.867, 1.941, 1.017], [8.784, 9.703, 6.539], [5.325, 1.458, 4.005], [2.419, 5.995, 4.016], [9.02, 3.323, 2.461], [7.168, 4.527, 10.488], [9.24, 5.488, 5.615], [9.823, 8.032, 9.448], [7.399, 6.723, 6.962], [0.047, 8.226, 4.341], [4.944, 3.03, 9.048]], "Hf": [[3.434, 3.781, 6.143], [0.991, 5.579, 0.764], [5.203, 6.787, 2.578], [2.511, 6.714, 8.094], [2.989, 3.476, 2.569], [6.371, 9.365, 5.0], [1.96, 3.268, 9.097]], "O": [[8.118, 7.868, 9.895], [3.652, 2.018, 4.165], [4.88, 4.724, 2.511], [6.342, 0.804, 0.178], [0.796, 7.677, 8.538], [6.335, 7.796, 3.811], [2.461, 4.241, 4.388], [2.705, 5.629, 6.429], [10.041, 1.473, 6.371], [10.335, 9.448, 10.513], [8.125, 4.456, 9.096], [0.72, 7.342, 1.438], [7.658, 0.36, 7.194], [5.875, 9.621, 8.648], [10.028, 4.745, 1.946], [2.292, 8.282, 6.625], [8.674, 7.368, 1.922], [7.608, 3.193, 1.182], [3.714, 7.754, 1.748], [3.68, 1.938, 9.698], [5.604, 3.788, 10.481], [6.84, 5.961, 0.868], [3.988, 6.812, 4.258], [4.497, 2.235, 1.725], [9.989, 6.121, 9.926], [9.744, 2.043, 1.368], [3.881, 7.901, 8.767], [3.338, 9.645, 3.651], [6.366, 2.772, 3.481], [9.735, 6.642, 4.356], [7.645, 8.316, 6.306], [4.421, 10.167, 1.18], [0.134, 4.008, 8.509], [1.923, 9.864, 1.498], [1.075, 10.568, 7.954], [8.244, 10.223, 4.789], [1.738, 1.721, 2.551], [5.379, 3.608, 5.795], [10.281, 9.496, 3.076], [7.441, 5.486, 5.702], [6.344, 8.381, 1.25], [9.19, 6.061, 7.364], [1.655, 7.57, 4.242], [2.092, 2.532, 7.108], [1.771, 3.465, 0.738], [8.038, 0.161, 1.894], [10.301, 8.947, 5.87], [8.621, 0.863, 9.613], [5.865, 10.518, 3.262], [9.551, 9.351, 8.165], [8.089, 4.593, 3.465], [10.071, 3.997, 5.419], [2.299, 5.412, 2.316], [4.833, 8.665, 6.263], [6.135, 2.0, 8.29], [3.809, 4.008, 8.191], [5.631, 0.772, 5.581], [9.331, 2.011, 3.809], [1.636, 0.316, 5.234], [6.047, 6.936, 7.96], [2.109, 5.361, 9.625], [7.806, 2.78, 5.785], [0.82, 1.55, 9.895]], "Si": [[9.387, 2.542, 5.405], [9.557, 5.101, 8.72], [5.203, 8.344, 7.94], [3.318, 9.275, 1.993], [7.575, 7.45, 0.744]]}}, "run_times": ["melt and quench on the learned potential PET-MAD-S 1.6 (with VASP's single points, to correct its pressure), 6 runs (101 to 104 atoms): 3,765 to 6,571 s each on 4 vCPUs (AMD EPYC, Intel Xeon).", "r²SCAN+rVV10 relaxation in VASP, 6 runs (101 to 104 atoms): 248 to 556 s each on 16 vCPUs (AMD EPYC).", "r²SCAN response to a field in VASP, 4 runs (101 to 104 atoms): 737 to 932 s each on 16 vCPUs (AMD EPYC, Intel Xeon).", "r²SCAN+rVV10 force constants in VASP, 4 runs (101 to 104 atoms): 593 to 834 s each on 16 vCPUs (AMD EPYC).", "r²SCAN+rVV10 elastic constants in VASP, 6 runs (101 to 104 atoms): 801 to 1,403 s each on 16 vCPUs (AMD EPYC).", "HSE06 levels in VASP, 4 runs (101 to 104 atoms): 109 to 157 s each on 16 vCPUs (AMD EPYC).", "r²SCAN optical spectrum in VASP, 4 runs (101 to 104 atoms): 415 to 581 s each on 16 vCPUs (AMD EPYC)."]}